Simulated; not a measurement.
{"formula": "LaPdAgAu", "space_group": "R3m", "property": "orbital make-up of the electronic states", "method": {"name": "r²SCAN, with Löwdin's projections of the states", "program": "our DFT code", "known_error": "In our tests on 61 crystals, our DFT code and VASP agreed within 0.05 eV on a centre and 1 point on a share nine times in ten, but another choice of orbitals often changes a share by 10 to 60% of itself, and typically moves a centre by 0.1 eV, or by 0.3 for an early metal's d and 0.7 for a metal's p."}, "notes": ["Our DFT code projects the states on free atoms' orbitals, made orthogonal by Löwdin's method, and our own script averages over energy, so counts and shares are approximate.", "A shell's centre is the mean energy of the middle 80% of its filled states, over all its element's atoms, and its marks are the means around their 10% and 90% points. Its count includes its share of the bonds, so a formally empty shell has one too.", "Energies are from the Fermi level, and states are counted down to −12 eV, or −17 for La 5d. A shell may have gaps between its marks, so its centre is a mean and needn't be a level. Weight in a distant band can pull a mark far out, and the centre too.", "Densities of states are of both spins, and are converged to about 5%, except beside narrow peaks and in dips. Those at the Fermi level are averaged over about 0.1 eV, so beside a steep edge they take in its tail.", "The rest of the states lies in shells that aren't named, such as most elements' outer s, or in no orbital, as between the atoms. Most metals' empty p shells aren't projected on, so their neighbours' counts and shares take in part of that weight.", "The d shell of La is wide enough to take in part of the neighbours' states, so its weight in the filled states and at the Fermi level can be too high.", "The f shell of La is empty in the free atom, so its count is mixed in from other states, and its weight in the filled states and at the Fermi level depends much on the projection.", "These states are calculated without spin–orbit coupling, which would split Au 5d."], "structure": {"cell": {"a": 4.651, "c": 14.287}, "sites": [["La", "3a", 0, 0, 0], ["Pd", "3a", 0, 0, 0.2126], ["Ag", "3a", 0, 0, 0.5114], ["Au", "3a", 0, 0, 0.7819]], "relaxed_in": "r²SCAN", "starting_structure": "a calculated one from the Alexandria database"}, "values": {"filled_shells": {"La 5d": {"electrons_per_atom": 2.1, "centre_eV": -2.58, "lower_mark_eV": -5.5, "upper_mark_eV": -0.3}, "La 4f": {"electrons_per_atom": 0.2, "centre_eV": -2.5, "lower_mark_eV": -5.2, "upper_mark_eV": -0.3}, "Pd 4d": {"electrons_per_atom": 9.4, "centre_eV": -2.62, "lower_mark_eV": -4.5, "upper_mark_eV": -1.8}, "Ag 4d": {"electrons_per_atom": 9.8, "centre_eV": -4.65, "lower_mark_eV": -5.8, "upper_mark_eV": -3.1}, "Au 5d": {"electrons_per_atom": 9.6, "centre_eV": -4.69, "lower_mark_eV": -5.7, "upper_mark_eV": -3.2}}, "states_at_the_fermi_level_per_eV_per_atom": 0.37, "mean_states_per_eV_per_atom_in_ranges_from_the_fermi_level": {"−1.5 to 0 eV": 0.48, "−0.3 to 0 eV": 0.41, "0 to 0.3 eV": 0.34, "0 to 1.5 eV": 0.57}, "shares_at_the_fermi_level_percent": {"La 5d": 46, "Pd 4d": 9, "La 4f": 4, "Au 5d": 4, "Ag 4d": 3, "the rest": 35}, "states_at_the_fermi_level_per_eV_per_atom_of_its_element": {"La 5d": 0.67, "La 4f": 0.056, "Pd 4d": 0.13, "Ag 4d": 0.045, "Au 5d": 0.053}}, "ground_state": {"method": "r²SCAN", "program": "our DFT code", "energy_above_hull_meV_per_atom": 61, "magnetic_order": "none"}, "notes_on_the_results": {"notes": ["Within 1.5 eV of the Fermi level the density of states, per eV and atom and averaged over about 0.1 eV, is highest (0.93) at the upper end of that range. Within 1.5 eV of the Fermi level it is lowest (0.21) at the lower end of that range."]}, "run_times": {"this_property": ["Our DFT code, r²SCAN single point with density of states (4 atoms, 9×9×9 k-mesh, 17×17×17 k-mesh for the density of states): 1.8 min on 4 vCPUs (Intel Xeon)."]}}